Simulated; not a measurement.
{"formula": "HgInAsSe", "space_group": "R3m", "property": "point defect", "of": {"defect": "O on As's site"}, "method": {"name": "HSE06 supercell at one k-point, with the atoms held where r²SCAN+rVV10 left them after a search in PBEsol, and corrected for its size", "program": "VASP 6.6.1, with our DFT code for the band gap and the permittivities, and pydefect 0.10.1 for the correction", "known_error": "Twenty donors' levels were 0.13 eV from measured ones on average, but the eight deeper than 0.1 eV were 0.3 off and the worst 1.2; those tests had no host whose gap r²SCAN closes."}, "notes": ["Charges from +1 to −1 were calculated, in a supercell of 48 atoms whose images lie 11.4 Å apart. There, at one mean-value k-point, away from Γ, VASP relaxed eleven defect structures with PBEsol, and then, with r²SCAN+rVV10, the best at each charge that the defect held. A relaxation stops, often at its first step in the second functional, once it is predicted to gain under 4 meV more in the first or 8 meV in the second, and that gain is counted. One that runs out of steps may have up to 50 meV left. The size correction (after Kumagai and Oba) uses a static permittivity of 16.0 to 18.5 by axis, from our DFT code's perturbation theory with r²SCAN. That functional gives this crystal next to no gap, so the permittivity is a rough one, from a coarse k-mesh that avoids the points of high symmetry.", "A shallow level's depth isn't the hybrid's own, since the model takes its mass and permittivity from the study in r²SCAN."], "caution": "Some of these results are doubtful; see the notes after them.", "values": {"host_band_gap_eV": 0.2, "stable_charges": [1, 0], "transition_levels": [{"charges": "+1/0", "above_valence_band_eV": 0.2, "below_conduction_band_eV": 0.0, "kind": "shallow donor"}]}, "structure": {"cell": {"a": 4.311, "c": 21.274}, "sites": [["Hg", "3a", 0, 0, 0], ["In", "3a", 0, 0, 0.4926], ["As", "3a", 0, 0, 0.1207], ["Se", "3a", 0, 0, 0.6159]], "relaxed_in": "r²SCAN+rVV10", "starting_structure": "a calculated one, made by putting other elements into a structure from the Materials Project or the Crystallography Open Database and relaxing it with the learned potential PET-OMat"}, "ground_state": {"method": "r²SCAN+rVV10", "program": "our DFT code", "energy_above_hull_meV_per_atom": 24, "magnetic_order": "none"}, "notes_on_the_results": {"notes": ["VASP then ran HSE06 on two of the defect's structures and on the perfect cell, with the atoms held. Those are the states that were stable in r²SCAN or might become so, and the hybrid hasn't tested any other charge. The valence-band top is the perfect cell's highest level, moved by r²SCAN's step from its k-point to the true top, and the gap of 0.2 eV is HSE06's by our DFT code. Spin–orbit coupling is left out, and may narrow that gap by up to a few tenths of an eV.", "As the Fermi level rises through the gap, the defect's charge goes from +1 to 0. (+1/0) is shallow: no deeper state of its electron was found, and a hydrogen-like model with a calculated band mass of 0.064 free-electron masses binds it by under 0.01 eV. No negative state was found to be stable in the gap.", "Counting from the valence-band top, the study from r²SCAN+rVV10's energies, in the same gap, has (+1/0) shallow, under 0.01 eV from the conduction-band bottom by a hydrogen-like model.", "At a charge of +1, it has 3 In at 2.19 Å, where As had 1 Hg at 2.57 Å and 3 In at 2.62 Å (of which 1 Hg is now 3.94 Å away), and lies 0.5 Å off the site, and one Hg atom has moved 0.8 Å away from the defect's site.", "In HSE06 some of the charge is in a band at a charge of 0, so that state is left out.", "These further numbers aren't settled. A state at a charge of 0 isn't counted, since some of the charge is in a band. If it is counted, then by HSE06's own states, at +1 and 0, (+1/0) lies 1.02 eV inside the conduction band. The energy of so spread an electron depends on the cell. At its one k-point, the perfect crystal's lowest empty level lies 1.35 eV above the conduction-band bottom, and the electron gains up to 0.10 eV by exchange with itself.", "With so narrow a gap in r²SCAN the bands are far from parabolic, so the band mass is rough, and so is a shallow level's depth. Only the nearest neighbours are listed, so longer bonds may be left out.", "In r²SCAN+rVV10 the crystal's bands meet or nearly do, so its step to the valence-band top is rough.", "The remaining notes are on the crystal's structure and ground state.", "The ground state's bands, in r²SCAN+rVV10, touch or overlap only slightly, and that functional can close a real gap."]}, "run_times": {"this_property": ["Our DFT code, r²SCAN single point, 2 runs (4 atoms): 4 s (108 k-points) and 31 s (2,048 k-points) on 4 vCPUs (AMD EPYC).", "Our DFT code, r²SCAN single point with band energies, 2 runs (4 atoms, 500 k-points): 13 s (bands at 3 k-points) and 22 s (bands at 213 k-points) on 4 vCPUs (AMD EPYC).", "Our DFT code, r²SCAN single point with band energies (4 atoms, 500 k-points, bands at 663 k-points): 14 s on 16 vCPUs (AMD EPYC).", "Our DFT code, HSE06 single point (4 atoms, 196 k-points): 37 s on 16 vCPUs (AMD EPYC).", "Our DFT code, HSE06 single point with band energies, 2 runs (4 atoms, 196 k-points, bands at 3 k-points): 47 to 57 s each on 16 vCPUs (AMD EPYC).", "Our DFT code, r²SCAN single point with band energies (4 atoms, 196 k-points, bands at 4 k-points): 4 s on 4 vCPUs (AMD EPYC).", "Our DFT code, r²SCAN DFPT permittivity and Born charges with their ground state (4 atoms, 64 k-points): 82 s on 4 vCPUs (AMD EPYC).", "Our DFT code, r²SCAN DFPT Γ-point phonons with their ground state (4 atoms, 64 k-points): 3.2 min on 4 vCPUs (AMD EPYC).", "pydefect, finite-size charge corrections, 11 runs: 2 to 3 s each on 4 vCPUs (AMD EPYC), summing to 27 s.", "Its runs, timed or not, include those on the perfect crystal, and the semilocal search for the defect's structures."]}}